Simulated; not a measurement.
{"formula": "GeNb2O6", "space_group": "C2/c", "property": "elastic stiffness", "method": {"name": "r²SCAN, from the stresses under small strains with the atoms relaxed, at 0 K", "program": "dft", "known_error": "In our tests of r²SCAN on semiconductors and insulators without moments, the bulk modulus was typically 6% from the measured one (167 crystals), and the shear modulus 4%, mostly too high (57)."}, "notes": ["The remaining notes are on the crystal's structure and ground state.", "The gap in r²SCAN is typically 20 to 30% too narrow, by our tests."], "caution": "Some of these results are doubtful; see the notes after them.", "values": {"bulk_modulus_GPa": null, "shear_modulus_GPa": null, "young_modulus_GPa": null, "poisson_ratio": null, "elastically_stable": null, "elastic_constants_GPa": null, "density_g_per_cm3": 5.17}, "structure": {"cell": {"a": 16.8, "b": 4.887, "c": 5.552, "beta": 90.51}, "sites": [["Ge", "4e", 0, 0.1832, 0.25], ["Nb", "8f", 0.1682, 0.2432, 0.6785], ["O", "8f", 0.0685, 0.0801, 0.6006], ["O", "8f", 0.142, 0.4567, 0.9356], ["O", "8f", 0.2183, 0.0633, 0.3496]], "relaxed_in": "r²SCAN", "starting_structure": "a calculated one from the Open Quantum Materials Database"}, "ground_state": {"method": "r²SCAN", "program": "dft", "energy_above_hull_meV_per_atom": 23, "magnetic_order": "none"}, "notes_on_the_results": {"notes": ["A strain of about 1% moves atoms by up to 0.18 Å, too far for the stresses to be taken as linear in it, so there are no reliable elastic constants. The crystal is very soft along that motion, or unstable. Atoms of the site Ge move furthest, one of them roughly along [102], under the strain ε₅ = +1.5%, ε₆ = −1.5% (x along a and y in the plane of a and b).", "A linear fit to the stresses all the same gives, in GPa, C₁₁ = 197, C₁₂ = 82.2, C₁₃ = 61.7, C₂₂ = 207, C₂₃ = 82.4, C₃₃ = 182, C₄₄ = 69.7, C₅₅ = 56.7, C₆₆ = 25.6, C₁₅ = 19.8, C₂₅ = 8.9, C₃₅ = 19.5, C₄₆ = 27.5 (atoms relaxed under strains of about 1%, x along a and y in the plane of a and b). Hill's mean of those gives a bulk modulus of 112 GPa and a shear modulus of 44.3 GPa. These numbers may be far off, and don't count as results.", "The remaining notes are on the crystal's structure and ground state.", "Another structure of this formula, one built by analogy with a form of SnNb₂O₆, in space group Cc, lies 6 meV per atom below the crystal."]}, "run_times": {"this_property": ["r²SCAN relaxation in a fixed cell for the elastic constants, 8 runs (18 atoms, 100 k-points): from 14 s (6 steps) to 45 s (11 steps) on 16 vCPUs (AMD EPYC), summing to 3.6 min."]}}